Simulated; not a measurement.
{"material": "amorphous HfSiO₄", "defect": "Y in place of Hf", "method": "These results are calculated by density functional theory, in the hybrid HSE06 unless a key names another functional. The film is modelled by 6 periodic cells, with no surface, which were chosen from 8 for a low energy, a wide gap and few dangling bonds. First the learned potential PET-MAD-S 1.6 quenched them from the melt at about 70 K/ps, with springs to keep hot anions from pairing. r²SCAN then aged each by keeping whichever of over 100 local disturbances lowered it, and r²SCAN+rVV10 relaxed it to zero stress. Plain r²SCAN then relaxed its atoms once more. Each site is a random Hf atom of a cell. The film only relaxes about the defect, and isn't melted or annealed with it, so an impurity that was there during growth may be bonded otherwise. Our plane-wave PAW DFT code relaxed each charge at fixed volume and spin, first in r²SCAN (500 eV) from distorted starts and from the neighbouring charges' structures, and then in HSE06 (450 eV) from the best of those, at Γ. Spin–orbit coupling and zero-point motion are left out. Charged cells have Kumagai and Oba's correction, and vertical levels that of Gake et al., both in our own code, with the film's dielectric constants from perturbation theory in r²SCAN, at Γ in one to three of its cells.", "known_error": "In our tests, mostly on vacancies, H and main-group guests in oxides and nitrides, a site's thermodynamic level in HSE06 moved by 0.05 eV in VASP at the same structures (root mean square), by 0.2 in a cell four times as large, and by 0.2 with 60% more starts, which moved a mean of six sites by 0.1. Most hardly moved, and a few by 1 eV or more. Those starts moved HSE06's vertical levels by 0.4 eV, and formation energies in both HSE06 and r²SCAN by 0.2, apart from two sites in Si₃N₄. Where we compared them, HSE06's gaps of such cells lay from about 1.5 eV under measured ones (SiO₂ and AlN) to about 1 over (Nb₂O₅), so whether a level near an edge is in a real film's gap isn't settled.", "check_against_measurements": "In HSE06, eleven vertical levels in amorphous oxides were 0.9 eV from measured absorption, photoemission and detrapping energies (root mean square), which misses our bar of 0.6, though an absorption also has the attraction that these leave out. The error in a change was 1.2 eV, against 2.1 for predicting none. HSE06's thermodynamic levels in two silicate glasses failed against redox potentials in melts: under 80% of pairs were in order, and changes were worse than predicting none. A melt compensates each charge and these cells don't, and the errors follow the defect's charge, by about 1 eV for each unit.", "definitions": "A level is the Fermi level at which two relaxed charges are equal in energy, whatever barrier lies between them. A vertical level keeps the atoms of its first charge, and has no attraction between electron and hole. Each method's edges are its own highest filled and lowest empty levels of the same cell with nothing added. They can be tail states, and they and the film's own traps can lie on the miscoordinated atoms that a fast quench leaves. U is the level at which a charge gains an electron less that at which it loses one. It is given only at sites where every carrier is on or beside the defect, and the spin on the Y changes in both steps with no bond between anions made or broken, so its mean needn't be the difference of the mean levels. A carrier counts as spread if under about half of it lies in a sphere of 15 atoms' volume. So small a cell can't hold a shallow, hydrogen-like state. A state with no unpaired electron is spin-restricted. Each method has its own state of each charge, which is the lowest that it found, except that one with a spread carrier has to be 0.7 eV lower to count, and one with a carrier trapped elsewhere 0.5 eV. Charges that weren't tried can be lower, as the film itself can trap further carriers. A bond is any contact within 0.45 Å of the covalent radii's sum that no third atom bridges at over 80°. Formation energies have the Fermi level at the method's own valence edge, and exchange atoms with hcp Y and hcp Hf. They leave out what the glass itself gained, where undoing the defect shows a gain. If the Y held all the change, its formal valence would be the charge plus 4.", "charges_tried": ["0", "−1"], "sites": 6, "levels": [{"charges": "0/−1", "above_valence_edge_in_hse06_ev": {"mean": 1.24, "standard_deviation": 0.27, "sites": 6}, "below_conduction_edge_in_hse06_ev": {"mean": 4.7, "standard_deviation": 0.28, "sites": 6}, "above_valence_edge_by_site_in_hse06_ev": [1.15, 0.9, 1.39, 1.67, 1.31, 1.05], "above_valence_edge_where_all_carriers_are_on_or_beside_the_defect_in_hse06_ev": {"mean": 1.46, "standard_deviation": 0.19, "sites": 3}, "above_valence_edge_in_r2scan_ev": {"mean": 0.54, "standard_deviation": 0.22, "sites": 6}, "notes_on_hse06": ["At 3 of the 6 sites a carrier lies mainly on the film's atoms beyond the defect's first neighbours at charge 0, in a trap that the film has anyway or that the defect made.", "At 3 of the 6 sites the spin changes on the atoms beside the Y, and hardly on the Y itself."]}], "vertical_levels": [{"from_charge": "0", "to_charge": "−1", "above_valence_edge_in_hse06_ev": {"mean": 3.23, "standard_deviation": 0.33, "sites": 3}, "below_conduction_edge_in_hse06_ev": {"mean": 2.74, "standard_deviation": 0.32, "sites": 3}, "above_valence_edge_by_site_in_hse06_ev": [null, null, 3.27, 3.53, 2.88, null], "notes_on_hse06": ["At 3 of the 6 sites there is no value, as a carrier lay away from the defect, the orbital nearest the gap wasn't the defect's, the changed state wasn't found on it, or a calculation failed. The mean leaves such sites out."]}, {"from_charge": "−1", "to_charge": "0", "above_valence_edge_in_hse06_ev": {"mean": 0.09, "standard_deviation": 0.05, "sites": 3}, "below_conduction_edge_in_hse06_ev": {"mean": 5.88, "standard_deviation": 0.04, "sites": 3}, "above_valence_edge_by_site_in_hse06_ev": [null, null, 0.13, 0.1, 0.03, null], "notes_on_hse06": ["At 3 of the 6 sites there is no value, as a carrier lay away from the defect, the orbital nearest the gap wasn't the defect's, the changed state wasn't found on it, or a calculation failed. The mean leaves such sites out."]}], "states_in_hse06": [{"charge": "0", "sites_by_where_its_carriers_lie": {"some trapped elsewhere in the film": 3, "on or beside the defect": 3}, "sites_where_it_is_the_lowest_of_the_charges_tried_somewhere_in_the_gap": 6, "sites_by_unpaired_electrons": {"1": 6}, "sites_by_element_with_most_spin": {"O": 6}, "the_guests_spin_and_bonds_are_of": "the 3 of these sites with no carrier elsewhere", "spin_on_the_added_Y_where_the_state_has_unpaired_electrons": {"mean": -0.01, "standard_deviation": 0.0, "sites": 3}, "bonds_of_the_added_Y": {"O": {"mean_number": 6.0, "mean_length_angstrom": 2.33}}, "formation_energy_in_r2scan_ev": {"mean": 2.17, "standard_deviation": 0.55, "sites": 6}}, {"charge": "−1", "sites_where_it_is_the_lowest_of_the_charges_tried_somewhere_in_the_gap": 6, "sites_by_unpaired_electrons": {"0": 6}, "bonds_of_the_added_Y": {"O": {"mean_number": 6.0, "mean_length_angstrom": 2.29}}, "formation_energy_in_r2scan_ev": {"mean": 2.71, "standard_deviation": 0.54, "sites": 6}}], "film": {"cells": 6, "atoms_in_a_cell": {"Hf": 18, "O": 72, "Si": 18}, "atoms_of_all_its_cells_by_number_of_bonds_in_r2scan": {"Hf": {"5": 20, "6": 59, "7": 25, "8": 4}, "O": {"2": 219, "3": 196, "4": 17}, "Si": {"4": 107, "5": 1}}, "density_in_r2scan_rvv10_g_per_cm3": 5.42, "static_dielectric_constant_in_r2scan": 9.19, "electronic_dielectric_constant_in_r2scan": 3.09, "gap_in_hse06_ev": 5.94, "gap_in_r2scan_ev": 4.77, "cells_found_to_trap_one_hole_stably_with_nothing_added_in_hse06": "6 of 6", "level_of_that_hole_above_valence_edge_in_hse06_ev": {"mean": 0.82, "standard_deviation": 0.19, "sites": 6}, "cells_found_to_trap_one_electron_stably_with_nothing_added_in_hse06": "6 of 6", "level_of_that_electron_above_valence_edge_in_hse06_ev": {"mean": 5.36, "standard_deviation": 0.13, "sites": 6}}, "run_times": ["a batch of r²SCAN relaxations in our DFT code, 49 runs (108 atoms): 13 to 619 s each on 16 vCPUs (AMD EPYC, Intel Xeon).", "a batch of HSE06 relaxations in our DFT code, 24 runs (108 atoms): 52 to 1,611 s each on 16 vCPUs (AMD EPYC).", "a batch of HSE06 single points in our DFT code, 3 runs (108 atoms): 151 to 188 s each on 16 vCPUs (AMD EPYC)."]}